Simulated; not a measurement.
{"formula": "HgCdGeSe4", "space_group": "I-4", "property": "refractive index and optical absorption", "method": {"name": "r²SCAN+rVV10 by independent particles, moved to HSE06's gap, without excitons, local fields, phonons or spin–orbit coupling", "program": "dft", "known_error": "In our tests on 54 crystals with direct gaps over 1.2 eV, it missed the refractive index measured below the gap by 3% on average, while Abbe numbers were about a quarter too high, and absorption near the edge was often only half the measured."}, "notes": ["If p, d or f levels of Hg form a band edge, spin–orbit coupling mixes them, which can shrink the spread between polarisations.", "The onsets share the error of HSE06's gap. In our tests on 150 semiconductors to which it gave 1 to 4 eV, HSE06 missed the measured gap by 0.3 eV on average, and was up to about 1 eV too narrow in ionic ones.", "The remaining notes are on the crystal's structure and ground state.", "Without spin–orbit coupling, a narrow gap in r²SCAN+rVV10 of a compound of Sb, Te, Hg or Tl can be too wide as well as too narrow.", "With spin–orbit coupling a gap in r²SCAN+rVV10 is usually too narrow, so it needn't be nearer the real one than the gap without."], "caution": "Some of these results are doubtful; see the notes after them.", "structure": {"cell": {"a": 5.714, "c": 11.306}, "sites": [["Hg", "2a", 0, 0, 0], ["Cd", "2c", 0, 0.5, 0.25], ["Ge", "2d", 0, 0.5, 0.75], ["Se", "8g", 0.1926, 0.2386, 0.6189]], "relaxed_in": "r²SCAN+rVV10", "starting_structure": "a calculated one from the Open Quantum Materials Database"}, "values": {"refractive_index_at_long_wavelengths": 2.82, "electronic_permittivity": 7.96, "refractive_index_at_589_nm": 3.2, "refractive_index_at_589_nm_by_polarisation": {"across c": 3.2, "along c": 3.18}, "birefringence_at_long_wavelengths": 0.034, "birefringence_at_589_nm": 0.022, "abbe_number": null, "onset_of_direct_absorption_at_1_per_μm_eV": 1.65, "onset_above_band_gap_eV": 0.05, "onset_of_direct_absorption_at_10_per_μm_eV": 2.69, "direct_absorption_at_589_nm_per_μm": 4.8, "efficiency_of_an_ideal_solar_cell_0.5_μm_thick_by_direct_absorption_percent": 28.3}, "ground_state": {"method": "r²SCAN+rVV10", "program": "dft", "energy_above_hull_meV_per_atom": 0, "magnetic_order": "none"}, "notes_on_the_results": {"notes": ["Every transition is moved up by 0.48 eV, which makes the least direct gap 1.60 eV, as in HSE06. That is also its band gap.", "The transition across r²SCAN+rVV10's least direct gap, at Γ, is allowed: its Kane energy 2|p|²/m is 5.88 eV, as a mean over polarisations (8.8 across c and 0.00 along c). That is summed over the 2 transitions within about 0.03 eV of the lowest. Another strong transition lies only 0.11 eV higher, and isn't counted.", "Some polarisation reaches 1 per μm at 1.63 eV, and at 1.73 eV all of them do, a spread of 0.11 eV. By axis, it is first reached at 1.63 eV across c and 1.73 eV along c.", "Up to 9 eV, the mean ε₂, smoothed by 0.1 eV, has peaks of 9.7 at 3.7 eV, 9.4 at 5.5 eV and 8.7 at 6.8 eV.", "Light of 589 nm lies above the direct gap, so the index there is the real part of a complex one, which we haven't tested and which can change fast with the wavelength. The mean index rises by 0.2083 from 656 to 486 nm, for an Abbe number of 10.6, which doesn't count, since the crystal absorbs at or near those wavelengths.", "Sunlight (AM1.5G) offers 25.5 mA/cm² above the band gap of 1.60 eV, of which a film 500 nm thick on a mirror, with no reflection at its front, absorbs 23.7. With only the radiative loss of a perfect absorber with that gap, a film's efficiency would be 28.3%.", "Spin–orbit coupling, which is left out, narrows the least direct gap by 0.14 eV, and may move the onsets by as much."]}, "run_times": {"this_property": ["HSE06 single point with band energies (7 atoms, 75 k-points, bands at 2 k-points): 19 s on 16 vCPUs (Intel Xeon).", "r²SCAN+rVV10 single point with independent-particle optics (7 atoms, 5×5×5 k-mesh, 93 bands, k·p interpolation between the k-points): 39 s on 4 vCPUs (Intel Xeon).", "r²SCAN+rVV10 single point with independent-particle optics (7 atoms, 5×5×5 k-mesh, 1 k-point for the optics, 12 empty bands): 37 s on 4 vCPUs (Intel Xeon).", "Together these used 10 vCPU-minutes."]}}